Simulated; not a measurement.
{"formula": "BaMo2O3(PO4)(P2O7)", "space_group": "Cc", "property": "surface energy and band edges", "of": {"face": "(0 0 1)", "terminations": ["O, with O at 0.19 Å and Mo at 0.46 Å beneath it as cut", "O, with O at 0.45 Å and BaOP at 0.63 Å beneath it as cut"]}, "method": {"name": "r²SCAN+U (U = 2.7 eV on Mo) on a slab, with HSE06 for the band edges that are marked so", "program": "dft"}, "notes": ["Those differ slightly, which adds to the error of any difference between the runs, and can by itself fail a check.", "The cut breaks 6.3 Ba–O (2.64 to 3.10 Å), 3.1 Mo–O (1.99 to 2.01 Å) and 3.1 P–O (1.55 Å) bonds per nm², for the two new faces together.", "The slab's two sides differ, so its energy and stress are their means, and any pair of numbers is in the order of the terminations.", "The slab is bare and stoichiometric. A learned potential (PET-OMat) chose its cut and starting positions, from which r²SCAN+U relaxed it, with its middle held.", "The remaining notes are on the crystal's structure and ground state.", "The gap in r²SCAN+U may be too narrow, but a U on Mo or W can also open a gap in a crystal that is really a metal.", "r²SCAN+U can choose the wrong magnetic order, or give one to a crystal that really has none.", "A U can give moments to a compound with one d electron that really has none, as it does the metal SrVO₃, and VO₂, whose ions really pair."], "caution": "Some of these results are doubtful; see the notes after them.", "structure": {"cell": {"a": 13.123, "b": 9.698, "c": 8.673, "beta": 99.54}, "sites": [["Ba", "4a", -0.0013, 0.0434, -0.0025], ["Mo", "4a", 0.1529, 0.3326, 0.3436], ["Mo", "4a", 0.348, 0.1506, 0.1687], ["P", "4a", 0.0087, 0.4313, 0.0031], ["P", "4a", 0.2207, 0.1146, 0.8079], ["P", "4a", 0.2842, 0.3926, 0.6966], ["O", "4a", 0.0552, 0.3327, 0.1376], ["O", "4a", 0.0812, 0.2284, 0.439], ["O", "4a", 0.0913, 0.4945, 0.9192], ["O", "4a", 0.1135, 0.0629, 0.7481], ["O", "4a", 0.2225, 0.2758, 0.7703], ["O", "4a", 0.2284, 0.4773, 0.2275], ["O", "4a", 0.2327, 0.2062, 0.2717], ["O", "4a", 0.2352, 0.1093, 0.9882], ["O", "4a", 0.2699, 0.3644, 0.5184], ["O", "4a", 0.3095, 0.0498, 0.7436], ["O", "4a", 0.3829, 0.3087, 0.1152], ["O", "4a", 0.3976, 0.394, 0.7585], ["O", "4a", 0.4402, 0.1632, 0.3872], ["O", "4a", 0.4511, 0.046, 0.0705]], "relaxed_in": "r²SCAN+U (U = 2.7 eV on Mo)", "starting_structure": "a calculated one from the Materials Project", "slab": {"atoms": 120, "thickness_A": 25.7, "surface_cell": {"a": 8.16, "b": 8.16, "gamma": 107.1}}}, "values": {"mean_surface_energy_J_per_m2": null, "ionisation_energy_eV": null, "electron_affinity_eV": null}, "ground_state": {"method": "r²SCAN+U", "program": "dft", "energy_above_hull_meV_per_atom": 0, "magnetic_order": "ferromagnetic", "kind_of_order_is_decided_in_this_method": false}, "notes_on_the_results": {"notes": ["The slab, or the cell that it's set against, may not have kept the crystal's state of spins and orbitals, since the slab has under a quarter of that cell's gap. So its figures are unreliable, and none is given as a value.", "In the slab's middle, the orbitals that have a U started from the crystal's own filling. Near its faces they went on from a thinner slab's, which had started from that too. The free atoms were slightly shaken. Some or all of the outer Mo ions ended in another filling than the crystal's. The outer ions' other fillings weren't searched, and one may lie lower.", "The remaining notes are on the crystal's structure and ground state.", "The magnetic order is undecided, since the lowest states are too close to rank with confidence.", "The gap depends on the order: in r²SCAN+U and on the same k-points, another state, with opposed spins and no net moment, has a gap that is 0.20 eV wider."], "on_the_method": {"known_error": "None applies, since it gives no value."}}, "run_times": {"this_property": ["The learned potential PET-OMat, first guess at the structure, which DFT may not use (40 atoms): 15 s on 4 vCPUs (AMD EPYC).", "The learned potential PET-OMat, screening and relaxations of candidate slabs, 4 runs: from 2.1 min (at most 96 atoms, 1 face) to 11 min (at most 200 atoms, 8 faces) on 16 vCPUs (Intel Xeon), summing to 22 min.", "r²SCAN+U single point, 12 runs (spin-polarised): from 27 s (40 atoms, 3×3×3 k-mesh) to 61 min (120 atoms, 49 k-points, cell with vacuum) on 16 vCPUs, summing to 2.2 h.", "r²SCAN+U single point, 5 runs (120 atoms, 49 k-points, spin-polarised, cell with vacuum): 8.9 to 33 min each on 32 vCPUs (AMD EPYC), summing to 88 min.", "r²SCAN+U single point, unfinished (240 atoms, 24 k-points, spin-polarised, cell with vacuum): 2.1 h on 32 vCPUs (Intel Xeon).", "r²SCAN+U single point, 3 runs (9 k-points, spin-polarised, cell with vacuum): from 4.8 min (80 atoms) to 51 min (120 atoms) on 16 vCPUs (AMD EPYC), summing to 97 min.", "r²SCAN+U single point, 3 runs (spin-polarised, cell with vacuum): from 17 min (80 atoms, 49 k-points) to 2.3 h (120 atoms, 9 k-points) on 32 vCPUs, summing to 3.3 h.", "r²SCAN+U relaxation in a fixed cell, 7 runs (spin-polarised): from 75 s (40 atoms, 3×3×3 k-mesh, 8 steps) to 10 min (40 atoms, 392 k-points, 9 steps) on 16 vCPUs (AMD EPYC), summing to 38 min.", "r²SCAN+U relaxation in a fixed cell, 3 runs (spin-polarised): from 6.3 min (40 atoms, 441 k-points, 9 steps) to 36 min (120 atoms, 25 k-points, cell with vacuum, 27 steps) on 32 vCPUs (AMD EPYC), summing to 64 min.", "r²SCAN+U single point with band energies (120 atoms, 49 k-points, bands at 20 k-points, spin-polarised, cell with vacuum): 12 min on 32 vCPUs (AMD EPYC).", "r²SCAN+U single point with band energies (40 atoms, 18 k-points, bands at 1 k-point, spin-polarised): 16 s on 16 vCPUs (AMD EPYC).", "HSE06 single point with band energies (40 atoms, 18 k-points, bands at 2 k-points, spin-polarised): 2.5 min on 16 vCPUs (AMD EPYC).", "PBEsol+U single point, 2 runs (40 atoms, 9 k-points, spin-polarised): 28 to 43 s each on 4 vCPUs (AMD EPYC).", "PBEsol+U search for the lowest filling of the orbitals (40 atoms, 9 k-points, spin-polarised, light settings): 2.4 min on 4 vCPUs (AMD EPYC).", "HSE06 single point with band energies (40 atoms, 18 k-points, bands at 2 k-points, spin-polarised): 6.1 min on 32 vCPUs (AMD EPYC).", "HSE06 single point, 2 runs (80 atoms, 9 k-points, spin-polarised, cell with vacuum): 3.1 to 4.7 h each on 32 vCPUs (AMD EPYC).", "r²SCAN+U relaxation in a fixed cell, 3 runs (80 atoms, 4 k-points, spin-polarised, cell with vacuum): from 27 min (15 steps) to 38 min (16 steps) on 16 vCPUs (AMD EPYC), summing to 1.7 h.", "r²SCAN+U relaxation in a fixed cell, 2 runs (25 k-points, spin-polarised, cell with vacuum): 25 min (80 atoms, 4 steps) and 4.3 h (120 atoms, 15 steps) on 32 vCPUs.", "r²SCAN+U relaxation in a fixed cell, unconverged (80 atoms, 4 k-points, spin-polarised, cell with vacuum, 50 steps): 96 min on 16 vCPUs (AMD EPYC).", "r²SCAN+U single point, with its SCF unconverged (120 atoms, 9 k-points, spin-polarised, cell with vacuum): 50 min on 16 vCPUs (AMD EPYC).", "Together these used 808 vCPU-hours.", "These runs were for 5 cuts of its faces together."]}}